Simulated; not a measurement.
{"formula": "Hg3SbI3", "space_group": "Pm", "property": "band gap", "method": {"name": "HSE06, without phonons or spin–orbit coupling, but for the values that name the coupling", "program": "dft", "known_error": "In our tests on 150 semiconductors to which it gave 1 to 4 eV, HSE06 missed the measured gap by 0.3 eV on average, and was up to about 1 eV too narrow in ionic ones."}, "notes": ["The change that spin–orbit coupling makes to the gap is from HSE06 made self-consistent with it.", "In our tests on 16 gaps under 4 eV, HSE06 with the coupling was 0.2 eV narrower than measured on average, and it can be 1 eV narrower in an ionic crystal."], "caution": "The crystal's structure or ground state is in some doubt; see the notes after the results.", "structure": {"cell": {"a": 7.464, "b": 4.922, "c": 7.295, "beta": 102.15}, "sites": [["Hg", "1a", 0, 0, 0], ["Hg", "1a", 0.4516, 0, 0.8821], ["Hg", "1b", 0.6813, 0.5, 0.3278], ["Sb", "1a", 0.7242, 0, 0.1841], ["I", "1a", 0.1105, 0, 0.649], ["I", "1b", 0.2361, 0.5, 0.1675], ["I", "1b", 0.6461, 0.5, 0.709]], "relaxed_in": "r²SCAN+rVV10", "starting_structure": "a calculated one from the Alexandria database"}, "values": {"band_gap_eV": 1.08, "gap_type": "direct", "valence_top_at": "Γ", "conduction_bottom_at": "Γ", "least_direct_gap_eV": 1.08, "band_gap_with_spin_orbit_eV": 1.0, "least_direct_gap_with_spin_orbit_eV": 1.0}, "ground_state": {"method": "r²SCAN+rVV10", "program": "dft", "energy_above_hull_meV_per_atom": 39, "band_gap_eV": 0.67, "band_gap_with_spin_orbit_eV": 0.62, "magnetic_order": "none"}, "notes_on_the_results": {"notes": ["The coupling changes the ground state's gap by at most a third, and on average narrows its direct gaps by under a third of the least one, so the bands are taken not to be inverted by it.", "The remaining notes are on the crystal's structure and ground state.", "The crystal's relaxation moved far from the starting structure."]}, "run_times": {"this_property": ["HSE06 single point with band energies, 3 runs (7 atoms, bands at 5 k-points): from 16 s (18 k-points) to 37 s (45 k-points) on 16 vCPUs, summing to 84 s.", "HSE06+SOC single point with band energies (7 atoms, 45 k-points, bands at 1 k-point): 71 s on 32 vCPUs (AMD EPYC).", "Together these used 60 vCPU-minutes."]}}